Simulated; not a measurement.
{"formula": "Hf2Pt2In", "space_group": "P4/mbm", "property": "orbital make-up of the electronic states", "method": {"name": "r²SCAN, with Löwdin's projections of the states", "program": "our DFT code", "known_error": "In our tests on 61 crystals, our DFT code and VASP agreed within 0.05 eV on a centre and 1 point on a share nine times in ten, but another choice of orbitals often changes a share by 10 to 60% of itself, and typically moves a centre by 0.1 eV, or by 0.3 for an early metal's d and 0.7 for a metal's p."}, "notes": ["Our DFT code projects the states on free atoms' orbitals, made orthogonal by Löwdin's method, and our own script averages over energy, so counts and shares are approximate.", "A shell's centre is the mean energy of the middle 80% of its filled states, over all its element's atoms, and its marks are the means around their 10% and 90% points. Its count includes its share of the bonds, so a formally empty shell has one too.", "Energies are from the Fermi level, and states are counted down to −12 eV, or −17 for Hf 5d, In 5s and In 5p. A shell may have gaps between its marks, so its centre is a mean and needn't be a level. Weight in a distant band can pull a mark far out, and the centre too.", "Densities of states are of both spins, and are converged to about 5%, except beside narrow peaks and in dips. Those at the Fermi level are averaged over about 0.1 eV, so beside a steep edge they take in its tail.", "The rest of the states lies in shells that aren't named, such as most elements' outer s, or in no orbital, as between the atoms. Most metals' empty p shells aren't projected on, so their neighbours' counts and shares take in part of that weight.", "These states are calculated without spin–orbit coupling, which would split Hf 5d, In 5p and Pt 5d."], "structure": {"cell": {"a": 7.558, "c": 3.349}, "sites": [["Hf", "4g", 0.1659, 0.6659, 0], ["Pt", "4h", 0.3689, 0.8689, 0.5], ["In", "2b", 0, 0, 0.5]], "relaxed_in": "r²SCAN", "starting_structure": "a calculated one from the Open Quantum Materials Database"}, "values": {"filled_shells": {"Hf 5d": {"electrons_per_atom": 2.9, "centre_eV": -3.16, "lower_mark_eV": -6.1, "upper_mark_eV": -0.5}, "Pt 5d": {"electrons_per_atom": 8.9, "centre_eV": -4.19, "lower_mark_eV": -5.7, "upper_mark_eV": -2.5}, "In 5s": {"electrons_per_atom": 1.1, "centre_eV": -6.32, "lower_mark_eV": -8.6, "upper_mark_eV": -2.2}, "In 5p": {"electrons_per_atom": 2.4, "centre_eV": -3.28, "lower_mark_eV": -6.9, "upper_mark_eV": -0.7}}, "states_at_the_fermi_level_per_eV_per_atom": 0.4, "mean_states_per_eV_per_atom_in_ranges_from_the_fermi_level": {"−1.5 to 0 eV": 0.54, "−0.3 to 0 eV": 0.36, "0 to 0.3 eV": 0.37, "0 to 1.5 eV": 0.51}, "shares_at_the_fermi_level_percent": {"Hf 5d": 54, "Pt 5d": 16, "In 5p": 12, "In 5s": 1, "the rest": 17}, "states_at_the_fermi_level_per_eV_per_atom_of_its_element": {"Hf 5d": 0.53, "Pt 5d": 0.16, "In 5s": 0.026, "In 5p": 0.24}}, "ground_state": {"method": "r²SCAN", "program": "our DFT code", "energy_above_hull_meV_per_atom": 13, "magnetic_order": "none"}, "notes_on_the_results": {"notes": ["Within 1.5 eV of the Fermi level the density of states, per eV and atom and averaged over about 0.1 eV, is highest (0.89) at +1.30 eV. Within 1.5 eV of the Fermi level it is lowest (0.34) at −0.20 eV.", "The remaining notes are on the crystal's structure and ground state.", "The crystal lies 13 meV per atom above another structure of this formula, one built by analogy with a form of Hf₂Pd₂In, in space group P4_2/mnm."]}, "run_times": {"this_property": ["Our DFT code, r²SCAN single point with density of states (10 atoms, 275 k-points, 1,620-point k-mesh for the density of states): 25 s on 16 vCPUs (AMD EPYC)."]}}